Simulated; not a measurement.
{"formula": "CrAl6", "space_group": "Cmcm", "property": "altermagnetism and spin splitting", "method": {"name": "r²SCAN", "program": "dft", "known_error": "Its classing of a given order agreed with a second analysis for all 137 antiferromagnets in our tests, so it is as sure as the calculated order and structure."}, "notes": ["The remaining notes are on the crystal's structure and ground state.", "r²SCAN puts the magnetic metals Cr, Fe and Co too low in energy beside many of their compounds, so one that has been made can seem unstable, most of all where that element is among its competing phases.", "r²SCAN can give a metal moments that are too large, or that the real one lacks, and can choose the wrong order."], "caution": "The crystal's structure or ground state is in some doubt; see the notes after the results.", "structure": {"cell": {"a": 7.583, "b": 6.488, "c": 8.941}, "sites": [["Cr", "4c", 0, 0.0404, 0.25], ["Al", "8e", 0.1733, 0, 0], ["Al", "8f", 0, 0.363, 0.1012], ["Al", "8g", 0.1852, 0.712, 0.25]], "relaxed_in": "r²SCAN", "starting_structure": "a calculated one, made by putting other elements into a structure from the Materials Project or the Crystallography Open Database and relaxing it with the learned potential PET-OMat"}, "values": {"is_altermagnet": false, "largest_spin_moment_within_a_sphere_μB": 1.67}, "ground_state": {"method": "r²SCAN", "program": "dft", "energy_above_hull_meV_per_atom": 80, "magnetic_order": "antiferromagnetic"}, "notes_on_the_results": {"notes": ["In the calculated order, spins are opposed in all of the Cr–Cr pairs at 4.50 Å and in all at 4.99 Å. The real crystal's pattern can be another.", "It isn't an altermagnet, since a translation takes one spin's atoms to the other's, which makes the two spins' bands the same at every k-point. None of the orders that were searched is one.", "The remaining notes are on the crystal's structure and ground state.", "Against the structure on which the magnetic orders were first compared, the lowest one's relaxation strains the crystal by up to 1.2%."]}}